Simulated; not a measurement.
{"material": "I4₁md NbAs(103) on P-6m2 MoP(10-11)", "family": "joints between two conductors", "design": {"substrate": "MoP", "film": "NbAs", "fit": 1}, "method": "One abrupt interface between two stoichiometric slabs in vacuum, at 0 K, with the film strained to the substrate. Indices are on the axes of each space group's standard setting. Each crystal was relaxed beforehand in r²SCAN+rVV10 in VASP. The learned potential PET-MAD ranked its faces and endings, and with D3 chose the arrangement, and but for magnetic metals and some other magnets set the film's thinning and inner displacements and each slab's far face, which DFT holds as they are. r²SCAN+rVV10 in our DFT code (PAW, 480 eV, dipole correction) relaxed up to 6 Å on each side of the interface, and the same atoms of each slab alone, for up to three pairs of endings. The values are those of the pair with the highest work of separation less the cost of its two cuts, which is the potential's less what the bare slabs gain in DFT.", "check_against_measurements": {"summary": "The works were compared with published values for 30 pairs. The 6 pairs of solid elements, whose values rest on estimated surface energies, were 0.27 J/m² off (root mean square), but the 24 of a metal on a carbide, nitride or boride, mostly measured as liquid drops and then raised by 28% (the median by which the solid metals' calculated surface energies exceed their liquids' measured surface tensions), were 1.3 J/m² too high on average, and their differences hardly beat predicting none (1.15 against 1.26 J/m²). The work functions of 41 faces, nearly all of elements, were 0.31 eV off, and 0.11 eV too low on average. Works between other compounds, and the distance, are unchecked. About a fifth of the library was added after this comparison: most of its magnets, ordered alloys and semimetals, every crystal of over 24 atoms, and those with Pr, Nd or a noble gas.", "properties": {"work of separation": {"bar": "missed, with an error in a change of 1.18 J/m², against a bar of 0.45 and 1.44 for predicting no change", "least_change_taken_as_resolved": "1.45 J/m²"}, "contact potential": {"bar": "missed, with an error in a change of 0.41 eV, against a bar of 0.30 and 0.82 for predicting no change", "least_change_taken_as_resolved": "0.45 eV"}}}, "warnings": ["Nothing tests how far the two crystals would react in time, or whether this interface could be grown. Other faces, endings or oxygen contents can give very different values."], "substrate": {"formula": "MoP", "space_group": "P-6m2", "lattice_lengths_A": [3.229, 3.229, 3.18], "face": "(10-11)", "cells_in_the_ending": 1, "outer_planes_before_relaxing": "Mo, P at 0.4 Å, Mo at 2.1 Å, P at 2.5 Å", "on_the_relaxed_bare_face": "each element's outermost atom lies at a depth of 0.0 Å for Mo and 0.0 Å for P", "bare_work_function_eV": 4.37}, "film": {"formula": "NbAs", "space_group": "I4_1md", "lattice_lengths_A": [3.454, 3.454, 11.718], "face": "(103)", "cells_in_the_ending": 1, "outer_planes_before_relaxing": "As, NbAs at 0.7 Å, Nb at 1.3 Å, As at 2.6 Å", "on_the_relaxed_bare_face": "each element's outermost atom lies at a depth of 0.0 Å for As and 0.8 Å for Nb", "note": "The lattice lengths are the unstrained crystal's, and the bare levels the strained film's.", "bare_work_function_eV": 4.92}, "fit": "3 cells of NbAs(103) on 6 of MoP(10-11), with [33-1] along [11-2-3], in 82.0 Å² and 132 atoms; the film is strained by +4.8% and −3.4% in the plane and −0.5% along its normal", "values": {"work_of_separation_J_per_m2": 2.69, "shortest_distance_across_A": 2.47, "contact_potential_eV": 0.55}, "standard_errors": {}, "definitions": {"work_of_separation_J_per_m2": "The energy to part the interface into two relaxed slabs, with the film still strained.", "shortest_distance_across_A": "The shortest distance between an atom of the substrate and one of the film.", "contact_potential_eV": "The film's work function less the substrate's, on the bare faces that join."}, "search": ["the learned potential PET-MAD, with D3's dispersion, relaxed 32 placings, and has a work of separation of 2.85 J/m² for this one", "MoP ends, before relaxing and in one cell of its face, in Mo, P at 0.4 Å, Mo at 2.1 Å, P at 2.5 Å", "NbAs ends, before relaxing and in one cell of its face, in As, NbAs at 0.7 Å, Nb at 1.3 Å, As at 2.6 Å"], "other_endings": [], "bonding": "shortest distance across 2.47 Å (As–Mo, the film's atom first); contacts within 1.17 times their covalent radii and 0.7 Å of both atoms' shortest: As–Mo 11.0 per nm² at 2.47–2.99 Å, As–P 2.4 per nm² at 2.49–2.52 Å, Nb–P 3.7 per nm² at 2.54–3.16 Å, Nb–Mo 4.9 per nm² at 2.74–3.16 Å", "structure": {"cell_A": [[-3.229, 8.469, 0.0], [-9.688, 0.0, 0.0], [0.0, 0.0, 38.4]], "symbols": "P Mo P Mo P Mo P Mo P Mo P Mo P Mo P Mo P Mo P Mo P Mo P Mo P Mo P Mo P Mo P Mo P Mo P Mo P Mo P Mo P Mo P Mo P Mo P Mo P Mo P Mo P Mo P Mo P Mo P Mo P Mo P Mo P Mo P Mo P Mo P Mo Nb Nb As As Nb Nb As As Nb Nb As As Nb Nb As As Nb Nb As As Nb Nb As As Nb Nb As As Nb Nb As As Nb Nb As As Nb Nb As As Nb Nb As As Nb Nb As As Nb Nb As As Nb Nb As As Nb Nb As As", "substrate_atoms": 72, "positions_from_the_learned_potential_A": [[-4.85, 5.41, 7.28], [-4.85, 7.85, 7.79], [-6.46, 7.21, 9.42], [-4.85, 5.37, 9.78], [-6.46, 4.77, 11.51], [-6.46, 7.19, 11.87], [-4.84, 6.58, 13.61], [-6.45, 4.78, 13.95], [-6.47, 8.42, 15.66], [-4.85, 6.61, 16.05], [-6.51, 6.0, 17.79], [-8.04, 4.03, 18.03], [-3.23, 1.17, 7.28], [-3.23, 3.62, 7.79], [-4.85, 2.97, 9.42], [-3.23, 1.14, 9.78], [-4.85, 0.54, 11.51], [-4.84, 2.96, 11.87], [-3.23, 2.37, 13.62], [-4.84, 0.55, 13.94], [-4.83, 4.19, 15.73], [-3.23, 2.39, 16.06], [-4.83, 1.73, 17.82], [-9.57, 8.33, 18.01], [-11.3, 5.41, 7.28], [-11.3, 7.85, 7.79], [-3.23, 7.21, 9.42], [-11.3, 5.37, 9.78], [-3.23, 4.77, 11.51], [-3.23, 7.19, 11.87], [-11.31, 6.59, 13.63], [-3.22, 4.78, 13.98], [-3.23, 8.4, 15.68], [-11.29, 6.62, 16.09], [-3.27, 6.0, 17.87], [-4.94, 4.16, 18.17], [-9.69, 1.17, 7.28], [-9.69, 3.62, 7.79], [-1.62, 2.97, 9.42], [-9.69, 1.14, 9.78], [-1.62, 0.54, 11.51], [-1.62, 2.96, 11.87], [-9.7, 2.36, 13.62], [-1.62, 0.55, 13.95], [-11.29, 4.22, 15.77], [-9.69, 2.35, 16.06], [-1.67, 1.83, 17.88], [-6.41, 8.39, 18.03], [-8.08, 5.41, 7.28], [-8.08, 7.85, 7.79], [-9.69, 7.21, 9.42], [-8.07, 5.37, 9.78], [-9.69, 4.77, 11.51], [-9.69, 7.19, 11.87], [-8.07, 6.58, 13.61], [-9.7, 4.79, 13.97], [-9.68, 8.4, 15.64], [-8.09, 6.58, 16.04], [-9.63, 5.92, 18.05], [-1.66, 4.24, 18.2], [-6.46, 1.17, 7.28], [-6.46, 3.62, 7.79], [-8.08, 2.97, 9.42], [-6.46, 1.14, 9.78], [-8.08, 0.54, 11.51], [-8.07, 2.96, 11.87], [-6.45, 2.36, 13.6], [-8.08, 0.55, 13.95], [-8.08, 4.16, 15.67], [-6.42, 2.35, 16.02], [-8.0, 1.6, 17.69], [-3.28, 8.44, 18.07], [-8.72, 1.99, 30.85], [-3.97, 1.18, 30.55], [-6.14, 2.27, 31.12], [-9.01, 4.39, 30.13], [-7.01, 0.82, 28.95], [-9.64, 2.66, 28.19], [-4.4, 1.2, 28.11], [-7.04, 3.02, 27.51], [-8.33, 8.01, 26.24], [-7.8, 1.39, 25.59], [-10.03, 2.74, 25.57], [-5.19, 1.78, 24.92], [-8.61, 3.93, 23.67], [-5.92, 0.14, 23.01], [-8.18, 1.46, 23.03], [-10.87, 3.33, 22.37], [-6.71, 2.7, 21.18], [-9.46, 4.52, 20.47], [-6.35, 0.25, 20.47], [-8.97, 2.1, 19.93], [-4.41, 7.64, 30.85], [-9.35, 6.83, 30.55], [-11.52, 7.92, 31.12], [-1.47, 1.57, 30.13], [-2.71, 6.46, 28.95], [-5.34, 8.31, 28.19], [-9.78, 6.84, 28.11], [-9.19, 0.2, 27.51], [-10.48, 5.19, 26.24], [-3.49, 7.04, 25.59], [-5.73, 8.39, 25.57], [-10.57, 7.43, 24.92], [-1.07, 1.11, 23.66], [-11.31, 5.77, 23.01], [-3.85, 7.13, 23.04], [-3.33, 0.52, 22.35], [-12.11, 8.24, 21.11], [-1.82, 1.7, 20.4], [-11.76, 5.74, 20.41], [-4.77, 7.67, 19.94], [-6.57, 4.81, 30.85], [-1.82, 4.01, 30.55], [-3.99, 5.1, 31.12], [-6.86, 7.21, 30.13], [-4.86, 3.64, 28.95], [-7.49, 5.48, 28.19], [-2.24, 4.02, 28.11], [-4.89, 5.84, 27.51], [-2.95, 2.37, 26.24], [-5.65, 4.22, 25.59], [-7.88, 5.57, 25.57], [-3.04, 4.61, 24.92], [-6.46, 6.76, 23.67], [-3.76, 2.97, 22.99], [-6.02, 4.28, 23.08], [-8.73, 6.17, 22.38], [-4.59, 5.44, 21.22], [-7.33, 7.42, 20.45], [-4.08, 3.03, 20.33], [-6.86, 4.96, 20.09]], "relaxed_positions_A": [[-4.85, 5.41, 7.28], [-4.85, 7.85, 7.79], [-6.46, 7.21, 9.42], [-4.85, 5.37, 9.78], [-6.46, 4.77, 11.51], [-6.46, 7.19, 11.87], [-4.84, 6.61, 13.62], [-6.45, 4.8, 13.95], [-6.48, 8.46, 15.66], [-4.86, 6.64, 16.06], [-6.53, 6.04, 17.8], [-8.06, 4.07, 18.04], [-3.23, 1.17, 7.28], [-3.23, 3.62, 7.79], [-4.85, 2.97, 9.42], [-3.23, 1.14, 9.78], [-4.85, 0.54, 11.51], [-4.84, 2.96, 11.87], [-3.23, 2.38, 13.62], [-4.85, 0.56, 13.94], [-4.84, 4.24, 15.72], [-3.25, 2.42, 16.07], [-4.84, 1.77, 17.83], [-9.58, 8.34, 18.06], [-11.3, 5.41, 7.28], [-11.3, 7.85, 7.79], [-3.23, 7.21, 9.42], [-11.3, 5.37, 9.78], [-3.23, 4.77, 11.51], [-3.23, 7.19, 11.87], [-11.31, 6.62, 13.65], [-3.23, 4.8, 13.97], [-3.24, 8.45, 15.68], [-11.31, 6.66, 16.11], [-3.31, 6.07, 17.89], [-4.97, 4.21, 18.19], [-9.69, 1.17, 7.28], [-9.69, 3.62, 7.79], [-1.62, 2.97, 9.42], [-9.69, 1.14, 9.78], [-1.62, 0.54, 11.51], [-1.62, 2.96, 11.87], [-9.7, 2.38, 13.62], [-1.62, 0.56, 13.95], [-11.31, 4.25, 15.78], [-9.69, 2.4, 16.07], [-1.67, 1.89, 17.87], [-6.41, 8.44, 18.05], [-8.08, 5.41, 7.28], [-8.08, 7.85, 7.79], [-9.69, 7.21, 9.42], [-8.07, 5.37, 9.78], [-9.69, 4.77, 11.51], [-9.69, 7.19, 11.87], [-8.07, 6.6, 13.62], [-9.71, 4.8, 13.97], [-9.69, 8.44, 15.66], [-8.11, 6.61, 16.07], [-9.65, 5.93, 18.03], [-1.71, 4.3, 18.24], [-6.46, 1.17, 7.28], [-6.46, 3.62, 7.79], [-8.08, 2.97, 9.42], [-6.46, 1.14, 9.78], [-8.08, 0.54, 11.51], [-8.07, 2.96, 11.87], [-6.46, 2.38, 13.61], [-8.08, 0.58, 13.96], [-8.08, 4.2, 15.66], [-6.43, 2.38, 16.03], [-8.0, 1.65, 17.72], [-3.31, 8.51, 18.09], [-8.64, 2.06, 30.9], [-3.88, 1.25, 30.6], [-6.06, 2.34, 31.17], [-8.92, 4.46, 30.18], [-6.93, 0.89, 29.0], [-9.56, 2.73, 28.24], [-4.31, 1.27, 28.16], [-6.96, 3.09, 27.56], [-8.25, 8.09, 26.28], [-7.72, 1.46, 25.64], [-9.95, 2.81, 25.62], [-5.11, 1.85, 24.97], [-8.56, 4.0, 23.71], [-5.84, 0.24, 23.05], [-8.1, 1.53, 23.04], [-10.81, 3.39, 22.38], [-6.64, 2.78, 21.19], [-9.41, 4.63, 20.48], [-6.31, 0.34, 20.48], [-8.94, 2.22, 19.96], [-4.33, 7.71, 30.9], [-9.27, 6.9, 30.6], [-11.44, 7.99, 31.17], [-1.39, 1.64, 30.18], [-2.62, 6.53, 29.0], [-5.26, 8.38, 28.24], [-9.7, 6.91, 28.16], [-9.11, 0.27, 27.56], [-10.4, 5.26, 26.28], [-3.41, 7.11, 25.64], [-5.64, 8.46, 25.62], [-10.49, 7.5, 24.97], [-1.0, 1.18, 23.71], [-11.24, 5.84, 23.05], [-3.78, 7.19, 23.06], [-3.26, 0.6, 22.4], [-12.06, 8.33, 21.1], [-1.78, 1.77, 20.41], [-11.72, 5.84, 20.45], [-4.73, 7.74, 19.98], [-6.48, 4.89, 30.9], [-1.73, 4.08, 30.6], [-3.91, 5.17, 31.17], [-6.77, 7.28, 30.18], [-4.77, 3.71, 29.0], [-7.41, 5.56, 28.24], [-2.16, 4.09, 28.16], [-4.8, 5.92, 27.56], [-2.87, 2.44, 26.28], [-5.56, 4.29, 25.64], [-7.79, 5.64, 25.62], [-2.96, 4.68, 24.97], [-6.39, 6.83, 23.72], [-3.7, 3.05, 23.02], [-5.95, 4.35, 23.11], [-8.68, 6.26, 22.41], [-4.54, 5.49, 21.24], [-7.27, 7.54, 20.49], [-4.04, 3.11, 20.33], [-6.83, 5.05, 20.1]], "largest_force_eV_per_A": 0.029}, "run_times": ["structure search with the learned potential PET-MAD and D3 (132 atoms): 210 s on 16 vCPUs (AMD EPYC).", "r²SCAN+rVV10 relaxation of a slab in our DFT code, 3 runs (60 to 132 atoms): 74 to 363 s each on 16 vCPUs (Intel Xeon).", "r²SCAN+rVV10 single point of a slab in our DFT code, 3 runs (60 to 132 atoms): 53 to 490 s each on 16 vCPUs (Intel Xeon)."]}